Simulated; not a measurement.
{"formula": "ZrFeNiAl", "space_group": "F-43m", "property": "altermagnetism and spin splitting", "method": {"name": "r²SCAN", "program": "dft", "known_error": "Its classing of a given order agreed with a second analysis for all 137 antiferromagnets in our tests, so it is as sure as the calculated order and structure."}, "notes": ["The remaining notes are on the crystal's structure and ground state.", "r²SCAN puts the magnetic metals Cr, Fe and Co too low in energy beside many of their compounds, so one that has been made can seem unstable, most of all where that element is among its competing phases.", "r²SCAN can give a metal moments that are too large, or that the real one lacks, and can choose the wrong order."], "structure": {"cell": {"a": 6.105}, "sites": [["Zr", "4a", 0, 0, 0], ["Fe", "4c", 0.25, 0.25, 0.25], ["Ni", "4d", 0.75, 0.75, 0.75], ["Al", "4b", 0.5, 0.5, 0.5]], "relaxed_in": "r²SCAN", "starting_structure": "a calculated one from the Open Quantum Materials Database"}, "values": {"is_altermagnet": false, "largest_spin_moment_within_a_sphere_μB": 1.74}, "ground_state": {"method": "r²SCAN", "program": "dft", "energy_above_hull_meV_per_atom": 116, "magnetic_order": "antiferromagnetic"}, "notes_on_the_results": {"notes": ["In the calculated order, spins are opposed in 2/3 of the Fe–Fe pairs at 4.32 Å and in none at 6.11 Å. The real crystal's pattern can be another.", "It isn't an altermagnet, since a translation takes one spin's atoms to the other's, which makes the two spins' bands the same at every k-point. None of the orders that were searched is one."]}}